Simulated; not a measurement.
{"formula": "Hf2TaNbGe2", "space_group": "Immm", "property": "electric field gradients and quadrupole couplings", "method": {"name": "r²SCAN", "program": "dft", "known_error": "In our tests on 74 crystals, 83 quadrupole couplings of various elements lay typically 10% from the measured ones, and within 25% four times in five, though small ones can be far off."}, "notes": ["The gradients are for atoms at rest. Vzz is the tensor's principal value of largest size. A coupling is the size of eQVzz/h, for the isotope's tabulated quadrupole moment Q (Stone, IAEA, INDC(NDS)-0833, 2021).", "Spin–orbit coupling is left out, which can move the gradients at and beside Hf and Ta. In our tests it moved some heavy elements' by next to nothing, and Bi's in Bi₂Se₃ by over half."], "caution": "Some of these results are doubtful; see the notes after them.", "values": {"sites": {"Hf": {"Vzz_1e21_V_per_m2": -18.2, "asymmetry": 0.01, "isotope": "177Hf", "quadrupole_coupling_size_MHz": 1487, "highest_NQR_line_MHz": 319}, "Ta": {"Vzz_1e21_V_per_m2": -11.0, "asymmetry": 0.45, "isotope": "181Ta", "quadrupole_coupling_size_MHz": 845, "highest_NQR_line_MHz": 177}, "Nb": {"Vzz_1e21_V_per_m2": -4.09, "asymmetry": 0.49, "Vzz_axis": "along a", "isotope": "93Nb", "quadrupole_coupling_size_MHz": 31.6, "highest_NQR_line_MHz": 5.16}, "Ge": {"Vzz_1e21_V_per_m2": -1.62, "asymmetry": 0.46, "isotope": "73Ge", "quadrupole_coupling_size_MHz": 7.69, "highest_NQR_line_MHz": 1.26}}}, "structure": {"cell": {"a": 3.825, "b": 3.879, "c": 14.748}, "sites": [["Hf", "4i", 0, 0, 0.3235], ["Ta", "2b", 0, 0.5, 0.5], ["Nb", "2d", 0.5, 0, 0.5], ["Ge", "4i", 0, 0, 0.136]], "relaxed_in": "r²SCAN", "starting_structure": "a calculated one from the Open Quantum Materials Database"}, "ground_state": {"method": "r²SCAN", "program": "dft", "energy_above_hull_meV_per_atom": 8, "magnetic_order": "none"}, "notes_on_the_results": {"notes": ["By Löwdin's projections, Nb's d orbitals hold 4.44 electrons, and dxy + dx²−y² − (dxz + dyz)/2 − dz² is −0.17, with z along the axis of Vzz. These counts move charge from anions to cations, so they compare only between sites with like neighbours, and to about 0.03 electron. A positive imbalance makes Vzz more positive, but uneven p orbitals, which aren't counted, often outweigh it.", "At Hf, Ta and Ge, a coarser mesh of k-points may change the gradient by up to a quarter, or by 0.04 × 10²¹ V/m² where it is small."]}, "run_times": {"this_property": ["r²SCAN single point with electric field gradients (6 atoms, 3,888 k-points): 24 s on 16 vCPUs (AMD EPYC).", "r²SCAN single point with electric field gradients (6 atoms, 1,728 k-points): 42 s on 4 vCPUs (AMD EPYC).", "r²SCAN single point (6 atoms, 800 k-points): 31 s on 4 vCPUs (AMD EPYC).", "Together these used 11 vCPU-minutes."]}}